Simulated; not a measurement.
{"formula": "CuAlCr4S8", "space_group": "F-43m", "property": "effective masses", "method": {"name": "r²SCAN without spin–orbit coupling or phonons, as the bare bands' conductivity masses, averaged over each edge's carriers at 300 K", "program": "The DFT code and BoltzTraP2 26.3.1", "known_error": "We have no test on magnets, whose masses depend strongly on the functional."}, "notes": ["The distance to the next band is the least at one k-point, among the states within 0.1 eV of the edge.", "The masses are averaged over magnetic domains.", "The moments are held in their order, which a real crystal may have lost at 300 K. Another order, even of nearly the same energy, can halve or double a heavy mass.", "The remaining notes are on the crystal's structure and ground state.", "r²SCAN can choose the wrong magnetic order, or give one to a crystal that really has none."], "caution": "The crystal's structure or ground state is in some doubt; see the notes after the results.", "structure": {"cell": {"a": 9.936}, "sites": [["Cu", "4a", 0, 0, 0], ["Al", "4c", 0.25, 0.25, 0.25], ["Cr", "16e", 0.6281, 0.6281, 0.6281], ["S", "16e", 0.3819, 0.3819, 0.3819], ["S", "16e", 0.8667, 0.8667, 0.8667]], "relaxed_in": "r²SCAN", "starting_structure": "a calculated one from the Materials Project"}, "values": {"electron_mass_mₑ": 0.76, "electron_density_of_states_mass_mₑ": 0.77, "effective_density_of_conduction_states_at_300_K_per_cm3": 1.7e+19, "distance_to_the_next_conduction_band_of_its_spin_eV": 0.24, "hole_mass_mₑ": 2.9, "hole_density_of_states_mass_mₑ": 6.3, "effective_density_of_valence_states_at_300_K_per_cm3": 4e+20, "distance_to_the_next_valence_band_of_its_spin_eV": 0.0}, "ground_state": {"method": "r²SCAN", "program": "dft", "energy_above_hull_meV_per_atom": 0, "magnetic_order": "antiferromagnetic"}, "notes_on_the_results": {"notes": ["The magnetic cell is twice as large as the crystal's primitive cell. That folds the bands, so the next band can be the same one, brought from another wavevector.", "The remaining notes are on the crystal's structure and ground state.", "Without a U, the gap in r²SCAN of a compound with moments on an open d shell can be several times too narrow."]}, "run_times": {"this_property": ["r²SCAN single point with band energies, 7 runs (28 atoms, 108 k-points, spin-polarised): from 26 s (bands at 1 k-point) to 4.5 min (bands at 320 k-points) on 16 vCPUs (AMD EPYC), summing to 14 min.", "BoltzTraP2, band interpolation and Boltzmann transport (28 atoms, 20 bands, 352 irreducible k-points): 13 s on 4 vCPUs (AMD EPYC).", "Together these used 3.6 vCPU-hours."]}}